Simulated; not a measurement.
{"formula": "Sc5Mg2Rh2In", "space_group": "P4/mbm", "property": "Bader charges", "method": {"name": "r²SCAN, with Bader's analysis of the density", "program": "our DFT code", "known_error": "In our tests on over 100 crystals, our DFT code's and VASP's mean charges of an element differed by 0.01 e in the median, and by about 0.3 e at most, in perchlorates, where our DFT code's match a calculation with all the electrons."}, "notes": ["A Bader charge is not an oxidation state: in a salt it's usually smaller, and in an alloy it also counts how the atoms share the space.", "Our own script averages the atoms' charges, and gives any maximum of the density on a bond between two like atoms of a non-metal or metalloid to those atoms.", "Electrons between the atoms, as in an electride, count as an atom's unless the density has a maximum there."], "structure": {"cell": {"a": 11.364, "c": 3.405}, "sites": [["Sc", "2c", 0, 0.5, 0.5], ["Sc", "8j", 0.0725, 0.21, 0.5], ["Mg", "4g", 0.1755, 0.6755, 0], ["Rh", "4g", 0.3735, 0.8735, 0], ["In", "2a", 0, 0, 0]], "relaxed_in": "r²SCAN", "starting_structure": "a calculated one from the Alexandria database"}, "values": {"mean_charges_e": {"Sc": 1.38, "Mg": 0.57, "Rh": -3.0, "In": -2.04}, "mean_basin_volumes_Å3": {"Sc": 13.7, "Mg": 18.1, "Rh": 37.8, "In": 39.7}}, "ground_state": {"method": "r²SCAN", "program": "our DFT code", "energy_above_hull_meV_per_atom": 73, "magnetic_order": "none"}, "run_times": {"this_property": ["Our DFT code, r²SCAN single point with Bader charges (20 atoms, 224 k-points): 16 s on 16 vCPUs (AMD EPYC)."]}}